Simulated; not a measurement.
{"formula": "ScGaAl", "space_group": "Pnma", "property": "relaxed structure and formation energy", "method": {"name": "r²SCAN", "program": "dft", "known_error": "On alloys and other crystals with few anions or none in our tests, it missed measured formation enthalpies by 0.05 eV per atom and volumes by 1.5% on average. Its competing phases and elements may have used one too. Put on one zero, their energies agreed within 0.13 meV per atom in nine of ten, but about one magnetic run in fifty ended in another state."}, "notes": ["A learned potential took the relaxation's first steps, and DFT finished it. No distortion of lower symmetry was looked for, except any that an order of spins or orbitals brings, so the crystal may be unstable against one.", "The hull is built from a list of measured and predicted phases of these elements, in the same method. Most of those were relaxed by a learned potential and then loosely by DFT, which in a few left the potential's cell as it was.", "In our tests the cohesive energies of 22 transition metals missed by 0.4 eV per atom on average, and a compound carries its elements' errors in proportion.", "The states at the Fermi level are averaged over about 0.1 eV.", "The formation energy is relative to hcp Sc (ferromagnetic in r²SCAN, unlike the real metal; the moments lower that metal by about 40 meV per Sc atom), α-Ga and fcc Al.", "Our list of phases has no other structure of this formula, so none was compared."], "values": {"formation_energy_eV_per_atom": -0.589, "energy_above_hull_meV_per_atom": 4, "cohesive_energy_eV_per_atom": 4.07, "band_gap_eV": 0.0, "states_at_fermi_level_per_eV_per_atom": 0.63, "unenhanced_sommerfeld_coefficient_mJ_per_K2_per_mol_of_atoms": 1.47, "density_g_per_cm3": 4.36, "volume_Å3_per_atom": 17.98, "magnetic_order": "none", "dimensions_of_bonding": 3, "is_polar": false, "nearest_neighbours_Å": {"Ga–Al": 2.54, "Sc–Ga": 2.83}, "neighbours": {"Sc": "5 Ga (2 at 2.83, 1 at 2.89 and 2 at 2.97 Å), 6 Al (4 at 3.08, 1 at 3.09 and 1 at 3.24 Å) and 4 Sc (2 at 3.51 and 2 at 3.54 Å)", "Ga": "4 Al (2 at 2.54, 1 at 2.62 and 1 at 2.65 Å) and 5 Sc (2 at 2.83, 1 at 2.89 and 2 at 2.97 Å)", "Al": "4 Ga (2 at 2.54, 1 at 2.62 and 1 at 2.65 Å), 6 Sc (4 at 3.08, 1 at 3.09 and 1 at 3.24 Å) and 2 Al at 3.17 Å"}, "shortest_distances_of_other_pairs_Å": {"Ga–Ga": 3.98}, "lowest_mixture_of_other_formulas": [{"formula": "Sc2Ga2Al", "space_group": "P4/mbm", "share_of_atoms": 0.417, "formation_energy_eV_per_atom": -0.663, "structure_is_from": "Alexandria"}, {"formula": "ScAl3", "space_group": "Pm-3m", "share_of_atoms": 0.333, "formation_energy_eV_per_atom": -0.481, "structure_is_from": "the Materials Project"}, {"formula": "ScGa2", "space_group": "Imma", "share_of_atoms": 0.25, "formation_energy_eV_per_atom": -0.624, "structure_is_from": "the Materials Project"}], "energy_above_that_mixture_meV_per_atom": 4}, "structure": {"cell": {"a": 6.671, "b": 4.06, "c": 7.965}, "sites": [["Sc", "4c", 0.0163, 0.25, 0.1819], ["Ga", "4c", 0.2688, 0.25, 0.8863], ["Al", "4c", 0.1629, 0.25, 0.5692]], "relaxed_in": "r²SCAN", "before_relaxation": {"source": "a calculated one from the Alexandria database", "space_group": "Pnma", "cell": {"a": 6.641, "b": 4.119, "c": 8.011}, "sites": [["Sc", "4c", 0.0145, 0.25, 0.1869], ["Ga", "4c", 0.2696, 0.25, 0.891], ["Al", "4c", 0.1696, 0.25, 0.573]]}}, "notes_on_the_results": {"notes": ["The relaxed crystal is itself among the listed phases, one from Alexandria.", "No lower state came from starting with parallel or opposed spins."]}, "run_times": {"relaxation_and_ground_state": ["The learned potential PET-MAD, first guess at the structure, which DFT may not use (12 atoms): 12 s on 4 vCPUs (Intel Xeon).", "r²SCAN single point, 7 runs (12 atoms): from 9 s (144 k-points, light settings) to 31 s (144 k-points, spin-polarised, light settings) on 4 vCPUs (AMD EPYC), summing to 2.6 min.", "r²SCAN single point, 4 runs: from 10 s (12 atoms, 420 k-points) to 19 s (24 atoms, 72 k-points, spin-polarised, light settings) on 16 vCPUs (AMD EPYC), summing to 53 s.", "r²SCAN relaxation (12 atoms, 200 k-points, 6 steps): 12 s on 16 vCPUs (AMD EPYC).", "r²SCAN single point with band energies (12 atoms, 224 k-points, bands at 198 k-points): 11 s on 16 vCPUs (AMD EPYC).", "Together these used 31 vCPU-minutes."]}}